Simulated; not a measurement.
{"formula": "Ca5Pb9MnSi9O33", "space_group": "P-6", "property": "Bader charges", "method": {"name": "r²SCAN+U (U = 1.7 eV on Mn), with Bader's analysis of the density", "program": "our DFT code", "known_error": "In our tests on over 100 crystals, our DFT code's and VASP's mean charges of an element differed by 0.01 e in the median, and by about 0.3 e at most, in perchlorates, where our DFT code's match a calculation with all the electrons."}, "notes": ["Sites are numbered by element in the order of the structure's list, and are given only where an element's atoms differ by 0.05 e or more.", "A Bader charge is not an oxidation state: in a salt it's usually smaller, and in an alloy it also counts how the atoms share the space.", "Our own script averages the atoms' charges, and gives any maximum of the density on a bond between two like atoms of a non-metal or metalloid to those atoms.", "The values leave out spin–orbit coupling.", "The remaining notes are on the crystal's structure and ground state.", "In our tests on oxides of divalent Mn or Ni, the gap in r²SCAN with a U was mostly too narrow, by up to 1.8 eV.", "With spin–orbit coupling a gap in r²SCAN+U is usually too narrow, so it needn't be nearer the real one than the gap without.", "r²SCAN+U can choose the wrong magnetic order, or give one to a crystal that really has none."], "caution": "The crystal's structure or ground state is in some doubt; see the notes after the results.", "structure": {"cell": {"a": 9.834, "c": 10.154}, "sites": [["Ca", "1a", 0, 0, 0], ["Ca", "2g", 0, 0, 0.3387], ["Ca", "2h", "1/3", "2/3", 0.3217], ["Pb", "3k", 0.4159, 0.07, 0.5], ["Pb", "6l", 0.3984, 0.3324, 0.1768], ["Mn", "1c", "1/3", "2/3", 0], ["Si", "3k", 0.0771, 0.7191, 0.5], ["Si", "6l", 0.0505, 0.3115, 0.1487], ["O", "3j", 0.2921, 0.0352, 0], ["O", "3k", 0.0092, 0.8361, 0.5], ["O", "3k", 0.1914, 0.4609, 0.5], ["O", "6l", 0.02, 0.5974, 0.3746], ["O", "6l", 0.0699, 0.87, 0.1687], ["O", "6l", 0.1805, 0.4932, 0.151], ["O", "6l", 0.3511, 0.0912, 0.2545]], "relaxed_in": "r²SCAN+U (U = 1.7 eV on Mn)", "starting_structure": "a calculated one from the Materials Project"}, "values": {"mean_charges_e": {"Ca": 1.64, "Pb": 1.38, "Mn": 1.58, "Si": 3.3, "O": -1.57}, "charges_of_unlike_sites_e": {"Pb1": 1.42, "Pb2": 1.36, "O1": -1.7, "O2": -1.62, "O3": -1.54, "O4": -1.51, "O5": -1.55, "O6": -1.61, "O7": -1.54}, "mean_basin_volumes_Å3": {"Ca": 11.9, "Pb": 26.1, "Mn": 11.4, "Si": 2.8, "O": 15.5}}, "ground_state": {"method": "r²SCAN+U", "program": "our DFT code", "energy_above_hull_meV_per_atom": 0, "magnetic_order": "ferromagnetic", "kind_of_order_is_decided_in_this_method": false}, "notes_on_the_results": {"notes": ["The remaining notes are on the crystal's structure and ground state.", "The magnetic order is undecided, since the lowest states are too close to rank with confidence. The spins lie 9.8 Å or more apart and hardly couple, so they would be paramagnetic at all but the lowest temperatures.", "The ground state's band edges weren't searched for again with spin–orbit coupling, so its gap with that may be too wide."]}, "run_times": {"this_property": ["Our DFT code, r²SCAN+U single point with Bader charges (57 atoms, 4×4×4 k-mesh, spin-polarised): 2.6 min on 16 vCPUs (AMD EPYC)."]}}